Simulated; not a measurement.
{"formula": "Hf4PdC2", "space_group": "Cmcm", "property": "plasma frequency and Fermi velocity", "method": {"name": "r²SCAN", "program": "The DFT code and BoltzTraP2 26.3.1", "known_error": "In our tests on 28 metals, its plasma frequencies missed the measured ones by 13% in the median and were mostly too high, most of all in the magnets Fe and FeSn, at 1.7 and 2.6 times the measured."}, "notes": ["BoltzTraP2 interpolated the bands from 486 irreducible k-points. The sums over the Fermi surface are at 300 K, without spin–orbit coupling. The plasma frequency is Drude's, unscreened. All electrons are taken to have one mean free path λ, which isn't calculated. Correlations that make electrons heavier are left out."], "structure": {"cell": {"a": 3.326, "b": 11.166, "c": 11.884}, "sites": [["Hf", "4a", 0, 0, 0], ["Hf", "4c", 0, 0.4274, 0.25], ["Hf", "8f", 0, 0.2651, 0.6077], ["Pd", "4c", 0, 0.1104, 0.25], ["C", "8f", 0, 0.3642, 0.0586]], "relaxed_in": "r²SCAN", "starting_structure": "a calculated one from the Alexandria database"}, "values": {"plasma_frequency_eV": 3.35, "rms_fermi_velocity_1e5_m_per_s": 4.1, "resistivity_times_mean_free_path_1e-16_ohm_m2": 18.9, "lowest_plasma_frequency_eV": 1.79, "highest_plasma_frequency_eV": 4.89, "resistivity_times_mean_free_path_along_best_axis_1e-16_ohm_m2": 9.46, "resistivity_times_mean_free_path_along_worst_axis_1e-16_ohm_m2": 54.2}, "ground_state": {"method": "r²SCAN", "program": "dft", "energy_above_hull_meV_per_atom": 38, "magnetic_order": "none"}, "notes_on_the_results": {"notes": ["The plasma frequency is 4.89 eV along a, 2.56 along b and 1.79 along c, with a root mean square of 3.35. On their own k-mesh, these sums have 0.40 states per eV and atom at the Fermi level.", "The resistivity times λ is 9.46 × 10⁻¹⁶ Ω m² along a, 28.6 along b and 54.2 along c, with a harmonic mean of 18.9."]}, "run_times": {"this_property": ["r²SCAN single point with band energies, 5 runs (14 atoms, 192 k-points): from 25 s (bands at 190 k-points) to 59 s (bands at 486 k-points) on 16 vCPUs, summing to 3.3 min.", "BoltzTraP2, band interpolation and Boltzmann transport, 3 runs (14 atoms, 8 bands): from 4 s (90 irreducible k-points) to 5 s (486 irreducible k-points) on 4 vCPUs (Intel Xeon), summing to 13 s.", "Together these used 54 vCPU-minutes."]}}